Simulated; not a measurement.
{"formula": "Sc3Ru3AlGe2", "space_group": "P-62m", "property": "optical response and colour of a metal", "method": {"name": "r²SCAN", "program": "dft", "known_error": "In our tests on 21 metals, its reflectance near 633 nm missed the measured one by 4 percentage points in the median, but by 19 to 28 in copper, TiN and AuAl₂, and in an earlier test by 38 in VN."}, "notes": ["The spectrum is that of independent particles, without local fields or spin–orbit coupling. The free electrons' damping isn't calculated, but taken as 0.1 eV. The transitions between bands are smeared by 0.1 eV, and their lifetimes, which would smooth peaks and dips, are left out.", "A reflectance is a flat surface's at normal incidence, and the colour is that of its mirror reflection in daylight. They and ε are means over polarisations. The film is free-standing and has that mean ε, and the sunlight is AM1.5G. The sphere is far smaller than the wavelength, and a value for a range is a mean over photon energy. The dip is the lowest clear local minimum from 390 to 750 nm, and its place is only rough.", "The lowest plasmon is taken as the first energy at which ε₁ rises through zero with an ε₂ under 2, or under 5 if that zero is sharp. The strongest peak of energy loss can lie far higher. Over 8 eV ε₁ often grazes zero, so the plasmon can be many eV wide, and another zero could have counted. Its energy hasn't been tested against measurement."], "caution": "Some of these results are doubtful; see the notes after them.", "values": {"unscreened_plasma_energy_of_free_electrons_eV": 3.02, "least_unscreened_plasma_energy_over_polarisations_eV": 1.16, "polarisation_of_plasmon_and_onset": "along c", "lowest_plasmon_eV": 19.2, "interband_onset_eV": null, "reflectance_percent": {"450 nm": 47, "550 nm": 49, "633 nm": 53, "650 nm": 54}, "permittivity_at_633_nm": {"ε1": 7.3, "ε2": 20}, "dip_in_reflectance": {"wavelength_nm": 510, "reflectance_percent": 47}, "interband_ε2": {"0.5 eV": 4.7, "0.75 eV": 7.9, "1 eV": 26, "1.25 eV": 26, "1.5 eV": 24, "2 eV": 19, "3 eV": 23, "5 eV": 7.7}, "colour_CIELAB": {"L*": 76, "a*": 3, "b*": 2, "C*": 3}, "sunlight_absorbed_by_an_opaque_piece_percent": 47, "daylight_through_a_10_nm_film_percent": 24, "width_of_hyperbolic_range_eV": 0.28, "absorption_of_a_small_sphere_in_water_um2_per_um3": {"400 to 700 nm": 11, "700 to 1350 nm": 3.5}, "mean_interband_ε2_from_800_to_2500_nm": 19}, "structure": {"cell": {"a": 7.021, "c": 3.381}, "sites": [["Sc", "3f", 0.3966, 0, 0], ["Ru", "3g", 0.7405, 0, 0.5], ["Al", "1a", 0, 0, 0], ["Ge", "2d", "1/3", "2/3", 0.5]], "relaxed_in": "r²SCAN", "starting_structure": "a guess, made by putting other elements into another crystal's structure, and relaxing or resizing it with learned potentials"}, "ground_state": {"method": "r²SCAN", "program": "dft", "energy_above_hull_meV_per_atom": 0, "magnetic_order": "none"}, "notes_on_the_results": {"notes": ["The free electrons' plasma energy is 3.02 eV (1.2 across c and 5.0 along c). The plasmon is given for light polarised along c, where the crystal conducts best. That polarisation's ε₁ first rises through zero at 0.71 eV, but with an ε₂ of 15 that is too damped to count as a plasmon. The lowest zero that is sharp, or has little loss, is the plasmon at 19.20 eV. By axis, the lowest plasmons are: 7.52 eV (a zero at 0.25 eV is too damped) across c and none under 8 eV (a zero at 0.71 eV is too damped) along c.", "Up to 8 eV, the mean ε₂ of the transitions between bands has local peaks of 26 at 1.2 eV and 24 at 3.0 eV. For light polarised along c, the ε₂ of the transitions between bands is already over 1 at 0.3 eV, the lowest energy that is looked at, so no onset is given. A clear window, in which it stays under 1 just above the plasmon, is looked for only where the plasmon lies under 5 eV.", "At 633 nm, by axis, ε is 14 + 22i across c and −5.9 + 16i along c. Depending on the polarisation, it reflects 50% across c and 58% along c, a contrast of 8 points.", "The absorption of a small sphere of it in water has no strong, clear peak between 0.5 and 5 eV, but rises to 67 μm² per μm³ by 5 eV. The sphere's plasmon needs ε₁ near −3.5 and a small ε₂.", "From 0.38 eV to 0.66 eV the crystal is hyperbolic: ε₁ is negative for one polarisation and positive for another, and in both larger in size than ε₂. The loss matters least at 0.48 eV, where ε is 19 + 6.6i across c and −73 + 25i along c. Its lower end is set by the positive ε₁, and just beyond it ε is 11 + 11i across c. Its upper end is set by the negative ε₁, and just beyond it ε is −10 + 13i along c.", "Its free electrons move almost only along one direction. Such a metal often opens a gap by a Peierls distortion, which needs a larger cell or less symmetry than the relaxation allows."]}, "run_times": {"this_property": ["r²SCAN single point with independent-particle optics (9 atoms, 468 k-points, 74 empty bands): 70 min on 4 vCPUs (AMD EPYC)."]}}